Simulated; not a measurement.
{"formula": "MnCo3Ga4", "space_group": "P4/mmm", "property": "optical response and colour of a metal", "method": {"name": "r²SCAN", "program": "dft", "known_error": "In our tests on 21 metals, its reflectance near 633 nm missed the measured one by 4 percentage points in the median, but by 19 to 28 in copper, TiN and AuAl₂, and in an earlier test by 38 in VN."}, "notes": ["The spectrum is that of independent particles, without local fields or spin–orbit coupling. The free electrons' damping isn't calculated, but taken as 0.1 eV. The transitions between bands are smeared by 0.1 eV, and their lifetimes, which would smooth peaks and dips, are left out.", "A reflectance is a flat surface's at normal incidence, and the colour is that of its mirror reflection in daylight. They and ε are means over polarisations. The film is free-standing and has that mean ε, and the sunlight is AM1.5G. The sphere is far smaller than the wavelength, and a value for a range is a mean over photon energy.", "These are the figures of the magnetic order that is given, and can change much with that order. The plasma energy and colour can be far off if the moments are false.", "The lowest plasmon is taken as the first energy at which ε₁ rises through zero with an ε₂ under 2, or under 5 if that zero is sharp. The strongest peak of energy loss can lie far higher. Over 8 eV ε₁ often grazes zero, so the plasmon can be many eV wide, and another zero could have counted. Its energy hasn't been tested against measurement.", "The remaining notes are on the crystal's structure and ground state.", "r²SCAN puts the magnetic metals Cr, Fe and Co too low in energy beside many of their compounds, so one that has been made can seem unstable, most of all where that element is among its competing phases.", "r²SCAN can give a metal moments that are too large, or that the real one lacks, and can choose the wrong order."], "values": {"unscreened_plasma_energy_of_free_electrons_eV": 4.11, "least_unscreened_plasma_energy_over_polarisations_eV": 3.03, "polarisation_of_plasmon_and_onset": "across c", "lowest_plasmon_eV": 18.77, "interband_onset_eV": null, "reflectance_percent": {"450 nm": 43, "550 nm": 48, "633 nm": 48, "650 nm": 48}, "permittivity_at_633_nm": {"ε1": 4.0, "ε2": 17}, "interband_ε2": {"0.5 eV": 30, "0.75 eV": 27, "1 eV": 25, "1.25 eV": 23, "1.5 eV": 21, "2 eV": 18, "3 eV": 11, "5 eV": 10}, "colour_CIELAB": {"L*": 74, "a*": 0, "b*": 4, "C*": 4}, "sunlight_absorbed_by_an_opaque_piece_percent": 48, "daylight_through_a_10_nm_film_percent": 28, "width_of_hyperbolic_range_eV": 0.0, "absorption_of_a_small_sphere_in_water_um2_per_um3": {"400 to 700 nm": 16, "700 to 1350 nm": 6.3}, "mean_interband_ε2_from_800_to_2500_nm": 25}, "structure": {"cell": {"a": 2.887, "c": 11.696}, "sites": [["Mn", "1a", 0, 0, 0], ["Co", "1b", 0, 0, 0.5], ["Co", "2g", 0, 0, 0.2593], ["Ga", "2h", 0.5, 0.5, 0.1417], ["Ga", "2h", 0.5, 0.5, 0.3801]], "relaxed_in": "r²SCAN", "starting_structure": "a calculated one from the Alexandria database"}, "ground_state": {"method": "r²SCAN", "program": "dft", "energy_above_hull_meV_per_atom": 39, "magnetic_order": "ferrimagnetic"}, "notes_on_the_results": {"notes": ["The free electrons' plasma energy is 4.11 eV (4.6 across c and 3.0 along c). The plasmon is given for light polarised across c, where the crystal conducts best. That polarisation's ε₁ first rises through zero at 1.21 eV, but with an ε₂ of 23 that is too damped to count as a plasmon. The lowest zero that is sharp, or has little loss, is the plasmon at 18.77 eV.", "Up to 8 eV, the mean ε₂ of the transitions between bands has a local peak of 14 at 6.3 eV. For light polarised across c, the ε₂ of the transitions between bands is already over 1 at 0.3 eV, the lowest energy that is looked at, so no onset is given. A clear window, in which it stays under 1 just above the plasmon, is looked for only where the plasmon lies under 5 eV.", "At 633 nm, depending on the polarisation, it reflects 46% across c and 52% along c, a contrast of 6 points.", "The absorption of a small sphere of it in water has no strong, clear peak between 0.5 and 5 eV. The sphere's plasmon needs ε₁ near −3.5 and a small ε₂.", "From 0.58 eV to 1.20 eV, ε₁ is negative for one polarisation and positive for another, and that is the widest of several such stretches. But to count as hyperbolic it has to be larger in size than ε₂ in both, and no such range is 0.05 eV wide. Within that stretch it comes nearest at 0.90 eV, where ε is −7.1 + 27i across c and 8.3 + 32i along c."]}, "run_times": {"this_property": ["r²SCAN single point with independent-particle optics (8 atoms, 1,024 k-points, 52 empty bands, spin-polarised): 69 min on 4 vCPUs (Intel Xeon Platinum 8375C)."]}}